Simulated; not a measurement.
{"formula": "Mg3Pd4In4", "space_group": "Immm", "property": "orbital make-up of the electronic states", "method": {"name": "r²SCAN, with Löwdin's projections of the states", "program": "our DFT code", "known_error": "In our tests on 61 crystals, our DFT code and VASP agreed within 0.05 eV on a centre and 1 point on a share nine times in ten, but another choice of orbitals often changes a share by 10 to 60% of itself, and typically moves a centre by 0.1 eV, or by 0.3 for an early metal's d and 0.7 for a metal's p."}, "notes": ["Our DFT code projects the states on free atoms' orbitals, made orthogonal by Löwdin's method, and our own script averages over energy, so counts and shares are approximate.", "A shell's centre is the mean energy of the middle 80% of its filled states, over all its element's atoms, and its marks are the means around their 10% and 90% points. Its count includes its share of the bonds, so a formally empty shell has one too.", "Energies are from the Fermi level, and states are counted down to −12 eV, or −17 for In 5s and In 5p. A shell may have gaps between its marks, so its centre is a mean and needn't be a level. Weight in a distant band can pull a mark far out, and the centre too.", "Densities of states are of both spins, and are converged to about 5%, except beside narrow peaks and in dips. Those at the Fermi level are averaged over about 0.1 eV, so beside a steep edge they take in its tail.", "The rest of the states lies in shells that aren't named, such as most elements' outer s, or in no orbital, as between the atoms. Most metals' empty p shells aren't projected on, so their neighbours' counts and shares take in part of that weight.", "These states are calculated without spin–orbit coupling, which would split In 5p."], "values": {"filled_shells": {"Pd 4d": {"electrons_per_atom": 9.5, "centre_eV": -3.21, "lower_mark_eV": -4.4, "upper_mark_eV": -2.1}, "In 5s": {"electrons_per_atom": 1.2, "centre_eV": -5.6, "lower_mark_eV": -8.5, "upper_mark_eV": -1.2}, "In 5p": {"electrons_per_atom": 2.2, "centre_eV": -3.32, "lower_mark_eV": -7.0, "upper_mark_eV": -0.5}}, "states_at_the_fermi_level_per_eV_per_atom": 0.36, "mean_states_per_eV_per_atom_in_ranges_from_the_fermi_level": {"−1.5 to 0 eV": 0.38, "−0.3 to 0 eV": 0.38, "0 to 0.3 eV": 0.3, "0 to 1.5 eV": 0.3}, "shares_at_the_fermi_level_percent": {"In 5p": 46, "Pd 4d": 18, "In 5s": 12, "the rest": 25}, "states_at_the_fermi_level_per_eV_per_atom_of_its_element": {"Pd 4d": 0.18, "In 5s": 0.12, "In 5p": 0.45}}, "structure": {"cell": {"a": 3.182, "b": 8.035, "c": 16.28}, "sites": [["Mg", "2a", 0, 0, 0], ["Mg", "4j", 0.5, 0, 0.4065], ["Pd", "4h", 0, 0.2107, 0.5], ["Pd", "4i", 0, 0, 0.262], ["In", "8l", 0, 0.3072, 0.3403]], "relaxed_in": "r²SCAN", "starting_structure": "a calculated one from the Alexandria database"}, "ground_state": {"method": "r²SCAN", "program": "our DFT code", "energy_above_hull_meV_per_atom": 69, "magnetic_order": "none"}, "notes_on_the_results": {"notes": ["Within 1.5 eV of the Fermi level the density of states, per eV and atom and averaged over about 0.1 eV, is highest (0.52) at −0.65 eV. Within 1.5 eV of the Fermi level it is lowest (0.27) at +0.85 eV."]}, "run_times": {"this_property": ["Our DFT code, r²SCAN single point with density of states (11 atoms, 11×11×11 k-mesh, 21×21×21 k-mesh for the density of states): 88 s on 16 vCPUs (AMD EPYC)."]}}